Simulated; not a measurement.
{"what": "The passage of one H₂ molecule from the gas through monolayer h-BN with a four-atom hole (one N and its three neighbours) whose 6 rim atoms each carry one H.", "series": ["Gases through monolayer h-BN with a four-atom hole (one N and its three neighbours) whose 6 rim atoms each carry one H (the gas changes)", "H₂ through openings in monolayer h-BN (the opening changes)"], "method": "Plane-wave PAW DFT in VASP 6.6.1, with Gaussian smearing of 0.01 eV, and a correction of the energy for the cell's dipole. Structures, and every value that names no other method, are from r²SCAN+rVV10 on Γ alone, at its own lattice constant. Structures, paths and vibrations are on quicker settings (450 eV, coarser grids and softer datasets), and the values under energies are single points at 500 eV. At each minimum and top the next lower total moment was tried too. So was the next higher, if the free guest and the empty sheet have that much, if moments were opposed, or if the gap for turning a spin was under 1.2 eV. Where a low-lying state had two or more unpaired electrons on separate atoms, one start with those opposed was tried as well. The values of HSE06+D3(BJ), rev-vdW-DF2, RPBE+D3(0) are single points at those structures, from r²SCAN+rVV10's lowest spin state and any of another total within 0.4 eV, and not their own minima or saddles. D3 is added by the library dftd3, with no three-body term. The periodic cell is neutral, with one guest, and the sheet free-standing, with no substrate or field. Spin is collinear, with no spin–orbit coupling. Energies are static, with no zero-point or thermal terms, except where they say so.", "search": "The learned potential PET-MAD-S 1.6 proposed the structures. It relaxed the gas from 36 random places and turns within the sheet, each at a fixed height and within 2.7 Å of the defect's middle, and from ten above it. From 1 of the lowest of those in which the gas and the sheet stayed whole, it pulled the gas out to both sides, which gave 1 whole way through. r²SCAN+rVV10 followed the lowest from end to end, by our own optimiser: each image was relaxed across the path, with a spring to its proposed place, and the saddles of any highest humps were then converged with no spring. A saddle's order was tested only in the gas's own vibrations. Minima were relaxed in r²SCAN+rVV10 with every atom free and the cell fixed. No way was tried on which the gas comes out in pieces or changes atoms with the sheet, and reactions weren't searched for, so a lower route or minimum may exist.", "lab_check": "This kind missed four of its five marks against measurements, in r²SCAN+rVV10, one of them only for want of two rates. The barriers out of bilayer silica's cage for Ar, Kr and Xe are 1% under, 11% over and 22% over those that we infer from release temperatures on Ru (Zhong et al., Adv. Funct. Mater. 29, 1806583), so their rise from Ar to Xe is 57% too steep. Ten wells on graphene are 19% deeper in all than values scaled from graphite's, and neon's twice as deep. Three wells' heights are within 4%. Of twelve measured limits on rates through perfect sheets, ten are met, and for two we have no rate. We found no measured barrier for a known vacancy, boundary or hole, so those are unchecked.", "known_errors": "The search can miss a lower path or minimum. Eight random cases were searched again, harder and from another seed: seven gave the same within 2 meV, and one a top 16% higher. In cells 1.8 times as large, three cases on graphene and h-BN had tops and wells within 7%. The other functionals are at the main one's lattice constant, so part of their spread is strain. In graphene and h-BN, RPBE gains about 0.8 eV for each Å by which the sheet's bonds lengthen in all, which can be most of a low barrier, and rev-vdW-DF2 a third of that. On the chalcogenides that turns the relaxations' noise into up to 0.01 eV, or all of helium's well. ", "definitions": "Energies count from the free, relaxed gas and the empty sheet, unless they say otherwise. The path runs from above the sheet to below it. A height is that of the gas's centre of mass over the sheet's middle plane, as that lies about the opening. A well is a minimum in which the gas is whole, and none of its atoms lies within 1.2 times their covalent radii's sum of one of the sheet's. A minimum that fails that test counts as bonded, but for a noble gas's. The energy that is simply called the well's is that of the lowest before the path's first hump, or where the faces are alike, of any deeper one after its last, whose mirror image would come first. One within the opening is any between the first and last humps, and can lie outside the sheet. The contacts are the shortest, and the tightest for the atoms' covalent radii, and needn't be whole shells. An element's widening is the mean move, away from the gas and within the sheet's plane, of its atom that is nearest to the gas and any up to 0.3 Å further. A tilt is the angle of the molecule's axis from the upward normal.", "empty_sheet": {"cell": "B33N35H6", "lattice_constant_A": 2.498, "faces_are_alike": true, "widest_straight_channel_radius_to_the_nuclei_A": 1.78, "buckling_A": 1.87, "cell_moment_muB": 0, "gap_between_the_cells_levels_at_Γ_eV": {"r²SCAN+rVV10": 4.97, "HSE06+D3(BJ)": 5.49}, "about": "It was relaxed from the lowest form that an earlier search, in our DFT code, had found from starts near the plain cut. One whose atoms have hopped to other sites could be lower.", "largest_move_as_the_opening_relaxed_A": 1.53}, "free_gas": {"bonds_A": ["H–H 0.742"], "moment_muB": 0}, "energies": {"top_over_the_free_gas_eV": {"r²SCAN+rVV10": 0.37, "HSE06+D3(BJ)": 0.38, "rev-vdW-DF2": 0.44, "RPBE+D3(0)": 0.39}, "well_over_the_free_gas_eV": {"r²SCAN+rVV10": -0.071, "HSE06+D3(BJ)": -0.086, "rev-vdW-DF2": -0.07, "RPBE+D3(0)": -0.089}, "top_over_the_well_eV": {"r²SCAN+rVV10": 0.45, "HSE06+D3(BJ)": 0.47, "rev-vdW-DF2": 0.51, "RPBE+D3(0)": 0.47}}, "agreement": {"top_over_the_free_gas": "The 4 functionals span 0.070 eV (19% of r²SCAN+rVV10's value), and agree on the sign.", "well_over_the_free_gas": "The 4 functionals span 0.019 eV (27% of r²SCAN+rVV10's value), and agree on the sign."}, "the_gas's_vibrations_per_cm": {"about": "Harmonic, with the sheet held still, and negative where imaginary. Those under about 100 are within the noise.", "free": [4417], "at_the_top": [132, 288, 611, 744, 4457], "along_the_path": -291}, "what_zero_point_energy_would_add_to_the_top_eV": 0.112, "rates": {"about": "Passages a second through one opening, from the gas at 1 bar, by harmonic transition-state theory with no tunnelling: the prefactor times exp(−top/kT). The prefactor has the ideal gas's free energy, and its vibrations and zero-point energy, free and at the top, with the sheet held still and soft or imaginary modes taken as at least 50 cm⁻¹. It counts one saddle, however many alike there are, and assumes that the opening is empty, so it's rough, by a factor of ten or more. A method whose rate would exceed that at which the gas arrives at the channel is left out.", "at_25_C": {"the_gas's_entropy_J_per_mol_K": 130, "log10_of_arrivals_per_s": 9.0, "log10_of_the_prefactor_per_s": 6.1, "log10_of_the_rate_per_s": {"r²SCAN+rVV10": -0.2, "HSE06+D3(BJ)": -0.3, "rev-vdW-DF2": -1.3, "RPBE+D3(0)": -0.5}, "spread_in_decades": 1.2}, "at_400_C": {"the_gas's_entropy_J_per_mol_K": 154, "log10_of_arrivals_per_s": 8.9, "log10_of_the_prefactor_per_s": 7.0, "log10_of_the_rate_per_s": {"r²SCAN+rVV10": 4.2, "HSE06+D3(BJ)": 4.1, "rev-vdW-DF2": 3.7, "RPBE+D3(0)": 4.0}, "spread_in_decades": 0.5}}, "well_before_the_top": {"height_A": 2.15, "from_the_axis_A": 1.22, "tilt_degrees": 53, "own_bonds_A": ["H–H 0.744"], "closest_contacts_A": ["H to H 2.42", "H to B 2.99", "H to H 2.53", "H to H 2.62", "H to H 2.62", "H to N 3.06"], "bader_charge_e": 0.0, "largest_move_of_a_sheet_atom_A": 0.01, "cell_moment_muB": 0, "gap_between_the_cells_levels_at_Γ_eV": {"r²SCAN+rVV10": 5.1, "HSE06+D3(BJ)": 5.6}}, "top_of_the_path": {"height_A": 0.0, "from_the_axis_A": 0.15, "tilt_degrees": 51, "own_bonds_A": ["H–H 0.737"], "closest_contacts_A": ["H to H 1.72", "H to H 1.75", "H to H 1.96", "H to H 1.99", "H to H 2.04", "H to H 2.09"], "bader_charge_e": 0.0, "widening_A": {"H": 0.04}, "largest_move_of_a_sheet_atom_A": 0.14, "cell_moment_muB": 0, "gap_between_the_cells_levels_at_Γ_eV": {"r²SCAN+rVV10": 5.15, "HSE06+D3(BJ)": 5.62}, "energy_of_deforming_the_sheet_alone_eV": 0.04}, "path": {"about": "In r²SCAN+rVV10 on the quicker settings, with the smearing's entropy. Here energies count from the first image, in which the gas is already near the sheet, at about -0.01 eV from the free gas. The images include the saddles that were climbed. The others are only roughly relaxed, on springs, and can lie a few per cent over those. Of two humps that mirror each other only one was climbed.", "images_height_A": [4.54, 4.0, 3.46, 2.92, 2.38, 1.86, 1.54, 1.17, 0.69, 0.0, -0.33, -0.83, -1.31, -1.69, -2.06, -2.42, -2.91, -3.46, -4.0, -4.54], "images_eV": [0.0, -0.01, -0.02, -0.04, -0.06, -0.05, -0.01, 0.12, 0.26, 0.38, 0.35, 0.21, 0.08, -0.01, -0.06, -0.05, -0.04, -0.02, -0.01, 0.0], "images_tilt_degrees": [54, 54, 54, 54, 54, 51, 47, 26, 54, 51, 51, 49, 38, 20, 51, 64, 58, 58, 58, 58], "saddles": [{"height_A": 0.0, "eV": 0.38}]}, "structures": {"about": "Cartesian positions in Å, from r²SCAN+rVV10, of the guest and then of 24 of the sheet's atoms about its way.", "cell": [[14.99, 0.0, 0.0], [-7.495, 12.982, 0.0], [0.0, 0.0, 14.0]], "empty": ["B -2.49 2.89 -0.25", "N -1.26 2.26 -0.65", "B 1.25 -3.62 0.21", "N 1.31 -2.20 0.04", "N 2.56 -0.04 -0.02", "B 0.00 2.96 -0.66", "N 1.26 2.32 -0.93", "N 0.00 4.36 -0.33", "B 2.53 -1.46 0.01", "B 3.76 0.72 -0.21", "B 2.51 2.92 -0.55", "N 3.74 2.17 -0.38", "B -3.75 0.71 0.25", "N -2.59 -0.04 0.66", "N -3.71 2.14 0.00", "B -1.27 -3.64 0.55", "B -2.56 -1.48 0.67", "N -1.39 -2.25 0.94", "H -0.58 -1.80 1.33", "H -1.76 0.47 0.91", "H -1.29 1.28 -0.89", "H 1.27 1.39 -1.31", "H 1.70 0.47 0.15", "H 0.45 -1.71 -0.14"], "well_before_the_top": ["H 0.37 0.90 2.38", "H 0.20 1.47 1.93", "B -2.49 2.89 -0.25", "N -1.26 2.26 -0.65", "B 1.25 -3.62 0.21", "N 1.31 -2.20 0.04", "N 2.56 -0.04 -0.03", "B 0.00 2.96 -0.66", "N 1.26 2.33 -0.93", "N 0.00 4.36 -0.33", "B 2.53 -1.46 0.00", "B 3.76 0.72 -0.21", "B 2.51 2.92 -0.54", "N 3.74 2.17 -0.37", "B -3.75 0.71 0.25", "N -2.59 -0.04 0.65", "N -3.71 2.14 0.00", "B -1.27 -3.64 0.55", "B -2.56 -1.48 0.66", "N -1.39 -2.25 0.93", "H -0.58 -1.79 1.31", "H -1.76 0.47 0.91", "H -1.28 1.28 -0.89", "H 1.27 1.39 -1.31", "H 1.71 0.46 0.16", "H 0.45 -1.70 -0.14"], "top_of_the_path": ["H 0.03 0.30 0.23", "H -0.30 -0.17 -0.23", "B -2.50 2.90 -0.27", "N -1.28 2.29 -0.73", "B 1.26 -3.63 0.27", "N 1.33 -2.21 0.08", "N 2.58 -0.05 -0.12", "B -0.01 2.97 -0.71", "N 1.25 2.34 -0.98", "N 0.00 4.36 -0.33", "B 2.54 -1.47 -0.01", "B 3.77 0.72 -0.28", "B 2.51 2.92 -0.59", "N 3.75 2.16 -0.44", "B -3.76 0.72 0.26", "N -2.63 -0.03 0.72", "N -3.72 2.15 0.00", "B -1.28 -3.64 0.59", "B -2.58 -1.47 0.70", "N -1.40 -2.25 0.97", "H -0.59 -1.80 1.37", "H -1.81 0.49 0.97", "H -1.33 1.32 -0.99", "H 1.26 1.42 -1.40", "H 1.73 0.47 0.02", "H 0.46 -1.74 -0.07"]}, "run_times": ["r²SCAN+rVV10 relaxations of the perfect sheet's unit in VASP, at eight lattice constants (2 atoms): 412 s on 8 vCPUs (AMD EPYC).", "r²SCAN+rVV10 relaxation in VASP, with any trials of other spin states, 5 runs (74 to 76 atoms): 280 to 1,136 s each on 16 vCPUs (AMD EPYC, Intel Xeon).", "r²SCAN+rVV10 relaxation in VASP, with any trials of other spin states (2 atoms): 126 s on 8 vCPUs (AMD EPYC).", "a search for resting places and paths, by the learned potential PET-MAD-S 1.6 (76 atoms): 503 s on 8 vCPUs (AMD EPYC).", "r²SCAN+rVV10 relaxation of one image across its path, in VASP, 20 runs (76 atoms): 147 to 460 s each on 16 vCPUs (AMD EPYC, Intel Xeon).", "r²SCAN+rVV10 search for a saddle in VASP, with the guest's vibrations and any trials of other spin states there (76 atoms): 2,286 s on 16 vCPUs (AMD EPYC).", "single points in VASP, with any trials of other spin states, by r²SCAN+rVV10, rev-vdW-DF2, RPBE+D3(0), 3 runs (74 to 76 atoms): 411 to 449 s each on 16 vCPUs (AMD EPYC).", "single points in VASP, with any trials of other spin states, by r²SCAN+rVV10, HSE06+D3(BJ), 3 runs (74 to 76 atoms): 235 to 332 s each on 32 vCPUs (AMD EPYC, Intel Xeon).", "single points in VASP, with any trials of other spin states, by r²SCAN+rVV10 (74 atoms): 162 s on 16 vCPUs (AMD EPYC).", "the guest's vibrations by finite differences, in r²SCAN+rVV10, in VASP (2 atoms): 444 s on 8 vCPUs (Intel Xeon).", "single points in VASP, with any trials of other spin states, by r²SCAN+rVV10, rev-vdW-DF2, RPBE+D3(0) (2 atoms): 171 s on 8 vCPUs (AMD EPYC).", "single points in VASP, with any trials of other spin states, by r²SCAN+rVV10, HSE06+D3(BJ) (2 atoms): 130 s on 8 vCPUs (AMD EPYC).", "single points in VASP, with any trials of other spin states, by r²SCAN+rVV10 (2 atoms): 59 s on 8 vCPUs (Intel Xeon)."]}